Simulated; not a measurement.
{"formula": "Ba2Mg12In5", "space_group": "R-3m", "property": "electric field gradients and quadrupole couplings", "method": {"name": "r²SCAN", "program": "dft", "known_error": "In our tests on 74 crystals, 83 quadrupole couplings of various elements lay typically 10% from the measured ones, and within 25% four times in five, though small ones can be far off."}, "notes": ["The gradients are for atoms at rest. Vzz is the tensor's principal value of largest size. A coupling is the size of eQVzz/h, for the isotope's tabulated quadrupole moment Q (Stone, IAEA, INDC(NDS)-0833, 2021). A site's number counts its element's sites in the structure's order.", "Spin–orbit coupling is left out, which can move the gradients at and beside In. In our tests it moved some heavy elements' by next to nothing, and Bi's in Bi₂Se₃ by over half."], "caution": "Some of these results are doubtful; see the notes after them.", "structure": {"cell": {"a": 10.608, "c": 15.278}, "sites": [["Ba", "6c", 0, 0, 0.3293], ["Mg", "18f", 0.2969, 0, 0], ["Mg", "18h", 0.1656, 0.8344, 0.489], ["In", "6c", 0, 0, 0.0955], ["In", "9d", 0.5, 0, 0.5]], "relaxed_in": "r²SCAN", "starting_structure": "a calculated one from the Alexandria database"}, "values": {"sites": {"Ba": {"Vzz_1e21_V_per_m2": null}, "Mg1": {"Vzz_1e21_V_per_m2": 0.95, "asymmetry": 0.09, "isotope": "25Mg", "quadrupole_coupling_size_MHz": 4.57, "highest_NQR_line_MHz": 1.37}, "Mg2": {"Vzz_1e21_V_per_m2": 0.61, "asymmetry": 0.03, "isotope": "25Mg", "quadrupole_coupling_size_MHz": 2.92, "highest_NQR_line_MHz": 0.876}, "In1": {"Vzz_1e21_V_per_m2": -6.22, "asymmetry": 0.0, "Vzz_axis": "along c (towards a neighbouring In)", "isotope": "115In", "quadrupole_coupling_size_MHz": 116, "highest_NQR_line_MHz": 19.4}, "In2": {"Vzz_1e21_V_per_m2": 8.15, "asymmetry": 0.37, "Vzz_axis": "towards a neighbouring In", "isotope": "115In", "quadrupole_coupling_size_MHz": 152, "highest_NQR_line_MHz": 25.1}}}, "ground_state": {"method": "r²SCAN", "program": "dft", "energy_above_hull_meV_per_atom": 56, "magnetic_order": "none"}, "notes_on_the_results": {"notes": ["In 10²¹ V/m², Vzz comes out as under 0.005 in size at Ba. That isn't given as a value, since it changes much with the k-points.", "By Löwdin's projections, In1's p orbital along the axis of Vzz holds 0.85 electrons, and the two across it 0.90 each on average; In2's p orbital along the axis of Vzz holds 0.82 electrons, and the two across it 1.19 each on average. These counts move charge from anions to cations, so they compare only between sites with like neighbours, and to about 0.03 electron. In our tests such counts followed large changes of a gradient, but not always those of about 10%.", "At Mg1 and Mg2, a coarser mesh of k-points may change the gradient by up to a quarter, or by 0.04 × 10²¹ V/m² where it is small."]}, "run_times": {"this_property": ["r²SCAN single point with electric field gradients, 2 runs (19 atoms): 16 s (200 k-points) and 30 s (500 k-points) on 16 vCPUs (Intel Xeon).", "r²SCAN single point (19 atoms, 200 k-points): 10 s on 16 vCPUs (AMD EPYC).", "Together these used 15 vCPU-minutes."]}}